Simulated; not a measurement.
{"formula": "Sc2Pd2Au", "space_group": "P4/mbm", "property": "Mössbauer parameters", "of": {"nucleus": "197Au"}, "method": {"name": "r²SCAN", "program": "dft", "known_error": "Those of linear gold(I) were 11 to 38% too small, and those of square-planar gold(III) up to 1.9 mm/s off, most of all where the measured one is near zero."}, "notes": ["Spin–orbit coupling is left out, which can move the gradients at and beside Au. In our tests it moved some heavy elements' by next to nothing, and Bi's in Bi₂Se₃ by over half.", "The line was fitted to shifts from −1.47 to +2.45 mm/s, so one outside that range may be further off."], "values": {"sites": {"Au": {"isomer_shift_mm_per_s": null, "quadrupole_splitting_mm_per_s": 3.06, "Vzz_1e21_V_per_m2": 28.9, "asymmetry": 0, "Vzz_axis": "along c"}}}, "structure": {"cell": {"a": 7.357, "c": 3.351}, "sites": [["Sc", "4g", 0.1718, 0.6718, 0], ["Pd", "4h", 0.369, 0.869, 0.5], ["Au", "2b", 0, 0, 0.5]], "relaxed_in": "r²SCAN", "starting_structure": "a calculated one from the Alexandria database"}, "ground_state": {"method": "r²SCAN", "program": "dft", "energy_above_hull_meV_per_atom": 55, "magnetic_order": "none"}, "notes_on_the_results": {"notes": ["The parameters are for atoms at rest. Velocities are for the γ ray of 77.3 keV. The splitting has the sign of eQVzz, for the ground level's tabulated quadrupole moment Q of +547 mb (Stone, IAEA, INDC(NDS)-0833, 2021).", "At Au the isomer shift comes out as +3.35 mm/s.", "By Löwdin's projections in the DFT code, Au's d orbitals hold 9.69 electrons, and dxy + dx²−y² − (dxz + dyz)/2 − dz² is −0.05, with z along the axis of Vzz. These counts move charge from anions to cations, so they compare only between sites with like neighbours, and to about 0.03 electron. A positive imbalance makes Vzz more positive, but uneven p orbitals, which aren't counted, often outweigh it.", "The isomer shift is against a source in Pt, from the density at the nucleus by a straight line that is fitted to the measured shifts of 12 sites. It misses those by nearly a fifth of their range, so the shift isn't given as a value."]}, "run_times": {"this_property": ["r²SCAN single point with electric field gradients (10 atoms, 2,160 k-points): 49 s on 4 vCPUs (Intel Xeon).", "r²SCAN single point with electric field gradients on a coarser k-mesh as a check (10 atoms, 936 k-points): 41 s on 4 vCPUs (Intel Xeon).", "r²SCAN single point (10 atoms, 500 k-points): 23 s on 4 vCPUs (Intel Xeon).", "Together these used 7.5 vCPU-minutes."]}}